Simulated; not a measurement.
{"formula": "Ba2AuScO6", "space_group": "Fm-3m", "property": "lattice thermal conductivity", "of": {"temperature_K": 300}, "method": {"name": "the phonons' Boltzmann equation with three-phonon, four-phonon and isotope scattering, and wave-like tunnelling between branches, on forces from r²SCAN", "program": "The DFT code, phono3py 4.13 and FourPhonon 1.3, with our own scripts for the force constants", "known_error": "In our test of r²SCAN near 300 K on 44 crystals that are bonded in three dimensions, it lay typically 13% above single crystals' measured values and 50% above polycrystals', and one in ten was off by a factor of 2."}, "notes": ["The crystal is taken as perfectly ordered, and any mixing of its elements on one kind of site, as in a solid solution, would usually lower the conductivity, and greatly if their masses differ widely.", "The conductivity is a mean over directions, for the perfect lattice as it is at 0 K, whether or not that survives to this temperature.", "The force constants were fitted to the forces in 52 randomly displaced supercells, with Born charges found by perturbation theory with r²SCAN.", "The strongest bonds set the cubic forces' share, which says little of a loosely held atom.", "The carriers' medians are weighted by the heat that each mode carries, and that of the free path needn't be the product of the other two. These medians follow whichever modes still carry the heat, so more scattering can raise them.", "Branches are counted from the lowest at each wavevector.", "The phonons' mesh has 729 wavevectors, and a listed mode's share of the heat is that of all its equivalent wavevectors together. The modes nearest Γ also stand for the longer waves that the mesh misses, so their shares, and those of the lowest frequencies, depend on the mesh.", "Tunnelling between branches is in the conductivity, and is left out of the shares of the heat and of the medians.", "Wavevectors q are in the reciprocal axes of the conventional cell.", "The values leave out spin–orbit coupling.", "The remaining notes are on the crystal's structure and ground state.", "In our tests on compounds of Rh, Ir, Pd, Pt or Au with oxygen or a halogen, the gap in r²SCAN was typically 30 to 50% narrower than HSE06's, which may itself be too wide."], "structure": {"cell": {"a": 8.189}, "sites": [["Ba", "8c", 0.25, 0.25, 0.25], ["Au", "4a", 0, 0, 0], ["Sc", "4b", 0.5, 0.5, 0.5], ["O", "24e", 0.2449, 0, 0]], "relaxed_in": "r²SCAN", "starting_structure": "a calculated one from the Open Quantum Materials Database"}, "values": {"conductivity_W_per_m_K": 7.1, "isotopically_pure_conductivity_W_per_m_K": 7.1, "conductivity_in_100_nm_grains_W_per_m_K": 4.6, "frequency_below_which_heat_is_carried_in_100_nm_grains_cm-1": {"50%": 84, "90%": 202}, "percent_of_heat_by_the_lowest_three_branches_in_100_nm_grains": 65, "lattice_thermal_diffusivity_mm2_per_s": 2.9, "isochoric_heat_capacity_MJ_per_m3_K": 2.48, "heat_carriers": {"median_free_path_nm": 45, "median_speed_km_per_s": 3.2, "median_lifetime_ps": 15, "percent_of_heat_capacity_that_carries_half_the_heat": 0.87}, "frequency_below_which_heat_is_carried_cm-1": {"50%": 73, "90%": 170}, "percent_of_heat_by_frequency_cm-1": {"0 to 50": 33, "50 to 75": 23, "75 to 100": 18, "100 to 125": 5, "125 to 150": 6, "150 to 175": 5, "175 to 200": 2, "200 to 225": 2, "over 225": 5}, "percent_of_heat_by_branch": {"1": 22, "2": 22, "3": 33, "4": 1, "5": 0, "6": 1, "7 to 30": 20}, "modes_that_carry_the_most_heat": [{"branch": 3, "at": "q = (1/9, 1/9, 1/9)", "equivalent_wavevectors": 8, "frequency_cm-1": 46, "speed_km_per_s": 5.7, "lifetime_ps": 37, "percent_of_heat": 10.3}, {"branch": 3, "at": "q = (1/3, 1/9, 1/9)", "equivalent_wavevectors": 24, "frequency_cm-1": 84, "speed_km_per_s": 4.8, "lifetime_ps": 15, "percent_of_heat": 6.4}, {"branch": 3, "at": "q = (2/9, 2/9, 0)", "equivalent_wavevectors": 12, "frequency_cm-1": 73, "speed_km_per_s": 5.2, "lifetime_ps": 21, "percent_of_heat": 5.7}, {"branch": 3, "at": "q = (2/9, 0, 0)", "equivalent_wavevectors": 6, "frequency_cm-1": 53, "speed_km_per_s": 5.6, "lifetime_ps": 26, "percent_of_heat": 5.1}, {"branch": 1, "at": "q = (1/9, 1/9, 1/9)", "equivalent_wavevectors": 8, "frequency_cm-1": 27, "speed_km_per_s": 3.4, "lifetime_ps": 48, "percent_of_heat": 4.7}, {"branch": 2, "at": "q = (1/9, 1/9, 1/9)", "equivalent_wavevectors": 8, "frequency_cm-1": 27, "speed_km_per_s": 3.4, "lifetime_ps": 48, "percent_of_heat": 4.7}, {"branch": 2, "at": "q = (1/3, 1/9, 1/9)", "equivalent_wavevectors": 24, "frequency_cm-1": 50, "speed_km_per_s": 3.1, "lifetime_ps": 16, "percent_of_heat": 2.7}, {"branch": 1, "at": "q = (1/3, 1/9, 1/9)", "equivalent_wavevectors": 24, "frequency_cm-1": 50, "speed_km_per_s": 3.0, "lifetime_ps": 15, "percent_of_heat": 2.5}], "heat_capacity_weighted_anharmonic_linewidth_percent_of_frequency": 1.8, "cubic_forces_at_classical_thermal_displacements_percent_of_harmonic": 15, "four_phonon_percent_of_heat_carrying_phonons_scattering": 7, "tunnelling_percent_of_conductivity": 3}, "ground_state": {"method": "r²SCAN", "program": "dft", "energy_above_hull_meV_per_atom": 1, "magnetic_order": "none"}, "notes_on_the_results": {"notes": ["The conductivity would be 7% higher without four-phonon scattering, and unchanged in the relaxation-time approximation.", "Our own correction for the longest sound waves, which phono3py's mesh samples poorly, gives 15% of the conductivity.", "The grains' walls are taken to scatter every phonon. The conductivity in grains includes 0.23 W/(m K) of tunnelling, which was calculated again with the walls' scattering added to the modes' widths.", "Tunnelling isn't calculated again for the mean values without four-phonon scattering and with one isotope of each element, but is held at 0.23 W/(m K).", "By the fitted force constants, the lowest optical mode at Γ is 120 cm⁻¹, with 100% of its kinetic energy on O; and the lowest mode of the waves that double the cell, at X, is 95 cm⁻¹, moving the atoms mostly along the wavevector, with 100% of its kinetic energy on Ba. A mode can be low because its atoms are heavy, so these shares needn't show which atom is held most loosely.", "A separate calculation of its harmonic spectrum, by frozen waves, found no imaginary mode at its own wavevectors."]}, "run_times": {"this_property": ["Drawing of randomly displaced supercells: 1 s on 4 vCPUs (AMD EPYC).", "r²SCAN single point, 30 runs: from 8 s (50 atoms, 9 k-points) to 16 s (50 atoms, 12 k-points) on 16 vCPUs (AMD EPYC), summing to 5.2 min.", "r²SCAN single point, 26 runs: from 13 s (30 atoms, 12 k-points) to 26 s (40 atoms, 12 k-points) on 4 vCPUs (AMD EPYC), summing to 8.2 min.", "r²SCAN DFPT permittivity and Born charges with their ground state (10 atoms, 5×5×5 k-mesh, 7×7×7 k-mesh for the density and further k-points of its own for the field's response): 42 s on 4 vCPUs (AMD EPYC).", "phono3py and FourPhonon, phonon Boltzmann transport with three-phonon scattering and randomly sampled four-phonon processes, after a fit of force constants to given forces (10 atoms, 729 three-phonon q-points): 49 s on 16 vCPUs (AMD EPYC).", "Together these used 2.2 vCPU-hours."]}}